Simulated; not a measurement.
{"formula": "CuBS2", "space_group": "I-42d", "property": "point defect", "of": {"defect": "Ho on Cu's site"}, "method": {"name": "r²SCAN supercell at one k-point, searched from several starting structures in PBEsol, corrected for its size, and set against HSE06's band edges, with the 4f electrons of Ho held in the core, as many as Ho³⁺ has", "program": "VASP 6.6.1, with our DFT code for the band edges and the permittivity, and pydefect 0.10.1 for the correction", "known_error": "This sort of defect wasn't checked systematically, but donors' levels deeper than 0.1 eV were 0.4 eV from measured ones on average, and anion vacancies' 0.6 eV; any level at which the 4f shell of Ho gains or loses an electron is missing, and so is any charge that needs one; formation energies were 0.5 eV off for Schottky and Frenkel pairs, nearly all in halides, and a like calculation of neutral oxygen vacancies was 0.8 eV off."}, "notes": ["Charges from +2 to 0 were calculated, in a supercell of 64 atoms whose images lie 10.0 Å apart. There, at one mean-value k-point, away from Γ, VASP relaxed eleven defect structures with PBEsol, and then, with r²SCAN, the best at each charge that the defect held. A relaxation stops, often at its first step in the second functional, once it is predicted to gain under 4 meV more in the first or 8 meV in the second, and that gain is counted. One that runs out of steps may have up to 50 meV left. The size correction (after Kumagai and Oba) uses a static permittivity of 9.0 to 9.2 by axis.", "The remaining notes are on the crystal's structure and ground state.", "r²SCAN puts Cu's and Ag's filled d levels too high, so such a compound's gap is typically 0.6 to 1.1 eV too narrow, and can close."], "caution": "Some of these results are doubtful; see the notes after them.", "values": {"host_band_gap_eV": 2.77, "stable_charges": [2, 0], "further_charges_may_be_stable": true, "transition_levels": [{"charges": "+2/0", "above_valence_band_eV": 1.82, "below_conduction_band_eV": 0.94}], "formation_energy_with_fermi_level_at_valence_band_top_eV": {"+2": 2.2, "+1": 4.06, "0": 5.85}, "formation_energy_with_fermi_level_in_mid_gap_eV": 4.96, "growth_for_these_energies": {"favours_the_defect": "most", "chemical_potentials_from_elements_at_0_K_eV": {"Ho": -5.01, "Cu": -0.14}, "in_equilibrium_with": ["solid BS from our own calculations", "solid Ho₂S₃ (structure by analogy)", "solid Cu₆B₂₄S₁₃ from our own calculations"]}, "capture_of_a_carrier": {"charge_before": 0, "captures": "hole", "zero_phonon_line_eV": 1.79, "relaxation_energy_eV": 0.12, "mean_phonon_energy_meV": 57, "huang_rhys_factor": null, "classical_barrier_to_nonradiative_capture_eV": 5.8, "emission_peak_if_radiative_eV": 1.67, "emission_width_at_300_K_eV": 0.22}}, "structure": {"cell": {"a": 4.988, "c": 9.042}, "sites": [["Cu", "4a", 0, 0, 0], ["B", "4b", 0, 0, 0.5], ["S", "8d", 0.303, 0.25, 0.125]], "relaxed_in": "r²SCAN", "starting_structure": "a calculated one from the Materials Project"}, "ground_state": {"method": "r²SCAN", "program": "our DFT code", "energy_above_hull_meV_per_atom": 0, "magnetic_order": "none"}, "notes_on_the_results": {"notes": ["Aligned by the mean electrostatic potential, HSE06's valence-band top lies 0.72 eV below r²SCAN's, and its conduction-band bottom 0.08 eV above r²SCAN's, whose gap is 1.97 eV with the supercell's settings. Unless it is said below, a deep level stays put while those edges move, so its depth changes by that edge's shift.", "The level (+2/0) takes more than one electron at once, but there the charge +1 lies 0.03 eV higher, so near that a negative U isn't shown.", "At a charge of +2, it has 4 S at 2.53 Å, where Cu had 4 S at 2.26 Å. At a charge of 0, it has 5 S at 2.43 to 2.92 Å, 1 B at 2.45 Å and 1 Cu at 2.83 Å, where Cu had 4 S at 2.26 Å, and lies 1.2 Å off the site, and one S atom has moved 0.7 Å away from the defect's site.", "At a charge of 0 the defect can capture a hole from the valence-band top, which frees 1.79 eV. The atoms then move, by 20.7 amu^½ Å in mass-weighted distance, and give 0.12 eV to phonons, so the emission peaks at 1.67 eV. By the forces that set off that motion, the phonons' mean energy is 57 meV, and so the Huang–Rhys factor is 2.1. That makes the band 0.19 eV wide at half its height in the cold, and 0.22 eV at 300 K. The two states' parabolas cross 5.8 eV up, which is the classical barrier to capture without light. Any error in HSE06's gap passes into these energies. This capture is at the level (+1/0), 1.79 eV above the valence-band top and 0.97 eV below the conduction-band bottom. That isn't among the levels above, since the state at a charge of +1 misses being stable by 0.03 eV where it comes nearest. In that state, with one unpaired electron and 63% of the atoms' spin on one Ho, it has 4 S at 2.50 to 2.57 Å, where Cu had 4 S at 2.26 Å, and lies 0.4 Å off the site. Stiff modes rule the phonons' mean energy, and far softer ones the atoms' motion, so that Huang–Rhys factor can't be trusted. This isn't the light of a transition within Ho's own d or f shells, which wasn't calculated. In our tests in GaN, this method's emission peaks were 0.15 to 0.9 eV too low.", "The 4f electrons of Ho are held in the core, so any band edge, level or trapping that they would bring is left out. No run was made at a negative charge, since the search stops where PBEsol shows no level of the defect's own for more electrons, so such a state isn't ruled out.", "Only the nearest neighbours are listed, so longer bonds may be left out. HSE06 often makes so wide a gap too narrow, by a few tenths of an eV or, in the widest, by over 2 eV, so levels may lie further from one edge or both than is given, and one just inside the true gap may be missed. The edges' error also passes into the formation energies of charged states, and of those with a shallow or localised carrier."]}, "run_times": {"this_property": ["Our DFT code, r²SCAN single point (8 atoms, 75 k-points): 4 s on 4 vCPUs (AMD EPYC).", "Our DFT code, HSE06 single point with band energies (8 atoms, 75 k-points, bands at 2 k-points): 20 s on 16 vCPUs (AMD EPYC).", "Our DFT code, r²SCAN single point with band energies (8 atoms, 6×6×6 k-mesh, bands at 4 k-points): 6 s on 4 vCPUs (AMD EPYC).", "Our DFT code, r²SCAN DFPT Γ-point phonons, permittivity and Born charges with their ground state (8 atoms, 128 k-points, 128-point k-mesh for the density and further k-points of its own for the field's response): 12 s on 16 vCPUs (AMD EPYC).", "pydefect, finite-size charge corrections, 9 runs: 2 to 3 s each on 4 vCPUs (AMD EPYC), summing to 21 s.", "Its runs, timed or not, include those on the perfect crystal, and any on an element, but not those behind its hull of competing phases."]}}